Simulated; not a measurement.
{"formula": "NH4NiMoSe4", "space_group": "P1", "property": "magnetic ground state among collinear orders", "method": {"name": "r²SCAN+rVV10", "program": "dft", "known_error": "On insulators without a U in our tests, it told rightly whether a magnet has a net moment or is an antiferromagnet in 124 of 135, missed measured ordered moments by 0.4 μB on average, and gave an order to 9 of 22 that really have none. Its competing phases and elements may have used any of our builds. Put on one zero, their energies agreed within 0.13 meV per atom in nine of ten, but about one magnetic run in fifty ended in another state."}, "notes": ["The moments are spins alone, and a site's is that within a sphere whose radius is about 0.4 of its atom's shortest bond.", "A label such as Se1 counts that element's sites, in the structure's order.", "r²SCAN's large moments can open a gap in a chalcogenide or pnictide of Fe, Co or Ni that is really a metal, as FeSe is, though a real gap may also be over twice as wide."], "caution": "Some of these results are doubtful; see the notes after them.", "structure": {"cell": {"a": 5.501, "b": 6.348, "c": 6.508, "alpha": 77.09, "beta": 64.91, "gamma": 64.73}, "sites": [["N", "1a", 0, 0, 0], ["H", "1a", 0.0599, 0.0344, 0.826], ["H", "1a", 0.1809, 0.9051, 0.039], ["H", "1a", 0.8696, 0.9053, 0.056], ["H", "1a", 0.8896, 0.1561, 0.0788], ["Ni", "1a", 0.2614, 0.4967, 0.5003], ["Mo", "1a", 0.7547, 0.4964, 0.4986], ["Se", "1a", 0.2018, 0.1807, 0.4242], ["Se", "1a", 0.396, 0.4011, 0.8116], ["Se", "1a", 0.6178, 0.5912, 0.1816], ["Se", "1a", 0.8132, 0.8095, 0.5763]], "relaxed_in": "r²SCAN+rVV10", "starting_structure": "a calculated one from the Alexandria database"}, "values": {"magnetic_order": "antiferromagnetic", "kind_of_order_is_decided_in_this_method": true, "net_moment_μB_per_formula_unit": 0.0, "site_moments_μB": {"Ni": [0.68, -0.68], "Mo": [0.06, -0.06], "Se1": [0.04, -0.04], "Se2": [0.03, -0.03], "Se4": [0.05, -0.05]}, "list_of_orders": [{"order": "the ground state's order (spins opposed in all of the Ni–Ni pairs at 5.50 Å, all at 6.36 Å, none at 6.39 Å and half at 6.51 Å)", "energy_meV_per_magnetic_atom": -10.8}, {"order": "spins opposed in all of the Ni–Ni pairs at 5.50 Å, none at 6.36 Å, all at 6.39 Å and half at 6.51 Å", "energy_meV_per_magnetic_atom": -8.7}, {"order": "parallel spins", "energy_meV_per_magnetic_atom": 0}, {"order": "spins opposed in none of the Ni–Ni pairs at 5.50 Å, none at 6.36 Å, none at 6.39 Å and all at 6.51 Å", "energy_meV_per_magnetic_atom": 3.5}]}, "ground_state": {"method": "r²SCAN+rVV10", "program": "dft", "energy_above_hull_meV_per_atom": 51}, "notes_on_the_results": {"notes": ["By their coarse meshes of k-points, the list's energies can be several meV off.", "Spins are opposed in all of the Ni–Ni pairs at 5.50 Å and in all at 6.35 Å. The spins form alternating (110) layers, 4.5 Å apart.", "This is the lowest state found from nine collinear starts. The list's distances and energies, per Ni, are from rougher runs with fewer k-points, on the structure relaxed from parallel spins. With the two compared states relaxed and with the full k-points, this state lies 12.0 meV per Ni below parallel spins. The list leaves out further states, from +5.3 up."]}}